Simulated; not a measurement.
{"formula": "Zr5Sn3", "space_group": "P6_3/mcm", "property": "relaxed structure and ground state", "method": {"name": "revPBE+D3", "program": "dft", "in_general": "The crystal is relaxed with density functional theory in a plane-wave PAW code, using revPBE+D3, with spin. That is revPBE, a GGA functional, with the D3(BJ) correction for dispersion forces. DFT starts from a learned potential's guess (PET-MAD or PET-OMat) where that lies near the starting structure, and from the starting structure too where the guess goes far. A few collinear magnetic orders are tried wherever a moment survives, and the relaxation keeps the starting symmetry unless such an order lowers it. All this is at 0 K, for perfectly ordered crystals, without zero-point energy, spin–orbit coupling or a Hubbard U."}, "values": {"volume_Å3_per_atom": 21.79, "density_g_per_cm3": 7.74, "formation_energy_eV_per_atom": -0.64, "band_gap_eV": 0.0, "magnetic_order": "none"}, "structure": {"cell": {"a": 8.411, "c": 5.691}, "sites": [["Zr", "4d", "1/3", "2/3", 0], ["Zr", "6g", 0.2438, 0, 0.25], ["Sn", "6g", 0.6069, 0, 0.25]], "relaxed_in": "revPBE+D3", "starting_structure": "a calculated one from the Materials Project", "before_relaxation": {"space_group": "P6_3/mcm", "cell": {"a": 8.524, "c": 5.798}, "sites": [["Zr", "4d", "1/3", "2/3", 0], ["Zr", "6g", 0.2493, 0, 0.25], ["Sn", "6g", 0.6092, 0, 0.25]]}}, "notes_on_the_results": {"notes": ["Relaxed Zr₅Sn₃: space group P6_3/mcm, 16 atoms in the primitive cell, 21.79 Å³ per atom, 7.74 g/cm³", "Neighbours: Zr1 has 8 Zr (2 at 2.85 and 6 at 3.54 Å) and 6 Sn at 2.95 Å. Zr2 has 5 Sn (2 at 2.89, 1 at 3.05 and 2 at 3.11 Å) and 10 Zr (4 at 3.51, 4 at 3.54 and 2 at 3.55 Å). Sn has 9 Zr at 2.89 to 3.11 Å and 2 Sn at 3.37 Å.", "Formation energy: −0.640 eV per atom, from hcp Zr (space group P6_3/mmc) and white Sn (space group I4_1/amd; revPBE+D3 puts this form 96 meV per atom lower than grey Sn).", "Magnetism: no moments. No lower state came from starting with parallel spins.", "Band gap (revPBE+D3): none, so it is a metal. The density of states at the Fermi level, averaged over about 0.1 eV, is 0.52 per eV per atom."]}, "run_times": {"this_calculation": ["revPBE+D3 single point, 5 runs (16 atoms): from 13 s (150 k-points, light settings) to 45 s (150 k-points, spin-polarised, light settings) on 4 vCPUs, summing to 2.1 min.", "revPBE+D3 relaxation (16 atoms, 175 k-points, 5 steps): 23 s on 16 vCPUs (AMD EPYC).", "revPBE+D3 single point with band energies (16 atoms, 175 k-points, bands at 78 k-points): 12 s on 16 vCPUs (AMD EPYC).", "s-dftd3, D3 dispersion energies at several volumes (16 atoms): 1 s on 4 vCPUs (AMD EPYC).", "Together these used 18 vCPU-minutes."]}}